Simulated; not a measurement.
{"title": "Selective deposition: RuO₄ [ruthenium tetroxide] on a layer of the inhibitor BuNH₂ [butylamine] on bare Ru(0001)", "layer": {"each_molecule_binds_by": "BuNH₂ → C₄H₁₀N* + ½ H₂", "molecules_in_the_full_cell": 4, "molecules_per_nm2": 2.5, "note": "The layer is taken as given here, whether or not it would form and last at a process's temperature."}, "notation": "A star marks what is bound to the surface, and an inhibitor's group is written as its formula in square brackets.", "series": [{"series": "Selective deposition: RuO₄ [ruthenium tetroxide] on a layer of BuNH₂ [butylamine] on each surface", "what_changes": "the surface"}, {"series": "Selective deposition: each precursor on a layer of BuNH₂ [butylamine] on bare Ru(0001)", "what_changes": "the precursor"}, {"series": "Selective deposition: RuO₄ [ruthenium tetroxide] on a layer of each inhibitor on bare Ru(0001)", "what_changes": "the inhibitor"}], "method": {"slab": "The slab was cut from the bulk crystal, with 4 atomic layers. The lowest 2 are held at the bulk's places. Its pattern was then repeated in a wider cell. Learned potentials proposed the layer's packing. For this record DFT relaxed all but the 50 held atoms of the slab's 160 (Ru₁₀₀C₁₆H₄₀N₄), in a periodic cell of 13.49 by 13.49 Å at 120° (1.57 nm²) that is 25 Å high. Those atoms and that height are the full layer's.", "dft": "Plane-wave PAW DFT, with a cutoff of 540 eV (around which the plane waves fade out), a 2×2 mesh of k-points shifted from Γ by 0.5 and 0.5 of a step, Gaussian smearing of 0.2 eV and a dipole correction. Each gas is one molecule in a box, at the same cutoff. Structures were converged on r²SCAN+rVV10's own forces, to 0.05 eV/Å, or at worst 0.1, unless a doubt says otherwise, by our optimiser, in which a learned potential only chooses the next point. Each energy is then a single point with a search for lower electronic states, magnetic ones included. The values in optB88-vdW and rev-vdW-DF2 are such single points on r²SCAN+rVV10's structures, and not those methods' own minima or saddles.", "search": "The structures were proposed by the potential PET-MAD (PET-MAD-S 1.6, learned from r²SCAN without spin), with D3(BJ) added. For binding, the whole precursor was dropped on the layer from up to 32 starts, and the lowest were briefly annealed with the layer. A reaction's own start counts as bound too, unless the potential's way in to it has a hump that would hinder it. A lower start behind such a hump is noted, or listed as a reaction if it binds by over 1.8 eV. Each search's energies count from the lowest, in DFT, of a few forms of the layer alone, among them any lower one that it had itself made. These reactions were searched, unless a note says otherwise: the sort that is fastest on the clean face and up to two others, at the roomiest places that the layer leaves, and the likeliest of a few sorts of attack on the inhibitor. For each, the precursor was lowered into the layer from up to 32 starts, held with its bonds half made, and annealed. The lowest structures were climbed to saddles, or scanned along those bonds. Where the top was low, the precursor was also drawn back out by stages, to look for a higher point on its way in. DFT then converged the best path's top and its products, but didn't follow the path between them. A saddle has a negative curvature in DFT along the reacting bonds, and may have soft unstable motions besides. Where none was reached, the top is a structure that springs held, without the springs' energy, which can lie above or below the true saddle. Where the way in has a top too, the values are for the one whose free energy at 500 K is estimated to be higher, and each rate takes whichever is higher by its own method and temperature. A second learned potential also annealed some of the best structures, and its structure is used where DFT found that clearly lower. A lower pose or path, or another reaction altogether, may exist.", "warnings": "The optimiser's points go through the program's interface for dynamics, which can warn of a trajectory's energy whenever the search jumps to an unrelated structure. A real change of electronic state at a given structure shows against its single point, and is then listed as a doubt.", "states": "All of these are r²SCAN+rVV10's, unless a key names another method. An atom's number is its place in the cell, and a bonded neighbour is any atom within about 1.3 times the sum of the covalent radii, which at a saddle can be a mere contact. Energies count from the surface before the step, with any arriving gas far away. Atoms' moments are Hirshfeld's. The dipole is the whole cell's, and is positive where its positive end is on top. The room above a site is the mean distance to the inhibitors' nearest heavy atom from points 1.5, 3 and 4.5 Å above it, each counted up to 6 Å. Positions are those of the precursor and the atoms that hold it, with the vacuum along +z.", "rates": "Rates are by transition-state theory, from each named method's energies on r²SCAN+rVV10's structures, with a value for each temperature. The spread is the range of the methods' logarithms. rev-vdW-DF2 and optB88-vdW are close kin, so their agreement shows little. Gases are ideal, with their translation, rigid rotation, symmetry number and spin. Vibrations from the clean face are r²SCAN+rVV10's harmonic ones for the same sort of state without the inhibitor, so they leave out any entropy that crowding takes. Estimated vibrations come from a rule of ours, which turns a gas's rigid motions into soft vibrations and is fitted to calculated ones, so their prefactors are only typical ones. On 919 calculated states, most of them outside that fit, it misses the free energy's thermal part by 12% on average (about 13-fold in a rate at 280 °C), and by far more with bulky ligands, so it's shifted to match a like calculated state where there is one. Every site is taken to cover 0.2 nm², to match the calculated one, to ignore its neighbours and to trap each molecule that strikes it while it's empty. Desorption follows from that by detailed balance. “At once” marks a constant over kT/h, about 10¹³ s⁻¹, where this theory fails and no spread is given. A reaction's rate is how fast an unreacted site is converted for good, if that were its only reaction. A product can fall back until its by-product leaves, or until a further step uses it up, which is assumed to take a second. Only the time that a site spends unreacted is counted, so a rate can exceed that step's. A reaction with no barrier, whose product lies below the bound molecule, is taken straight from the gas, with no wait as that molecule, so its rate is an upper limit. The rate includes the wait for a molecule, so it can't exceed the collisions, and methods that all reach that limit may still differ on the barrier. Tunnelling, other conformers and a weakly bound molecule's free gliding are left out, so the spread isn't the whole error. These are single steps on an ideal face, and not rates of growth."}, "known_errors": ["This method's transition states missed our check against measurements: r²SCAN+rVV10 put 18 of 19, mostly of small molecules on silicon and metals, lower against the gas than experiments do, and was off by 0.38 eV on average (76% of their mean size, or 3.7 decades in a rate at 250 °C), and rev-vdW-DF2 by 0.30 eV (59%). A second check judged r²SCAN+rVV10's mean errors by pass marks that we fixed beforehand. Its measurements are mostly of small molecules, and its desorptions mostly of weakly bound ones, near 200 K. The 55 free-energy barriers to desorption from metals were 22% off, mostly too high, which passes, but is no better than guessing one value for all (rev-vdW-DF2 was 30% off, mostly too low, and misses). Without Au and Ag r²SCAN+rVV10's error is 32%, which would miss. The 31 on bare oxides and graphite were 18% off, which passes (rev-vdW-DF2 was 29% off, and misses). The 20 prefactors of desorption were 1.5 decades off, mostly too high, which only just passes, but is no better than guessing one value for all. The 16 free-energy barriers to a first reaction on metals were 26% off, mostly too low, which misses (rev-vdW-DF2 was 26% off, mostly too low, and misses). The 14 free-energy barriers to a layer's decomposition on metals were 51% off, mostly too high, which misses, and is no better than guessing one value for all (rev-vdW-DF2 was 50% off, and misses). The worst was four times too high, in a perfect layer that left its fragments no free site, and 3 more layers gave no value. The 10 chances that a precursor reacts at a collision were 4.2 decades off, too high in 8, which misses, and is no better than guessing one value for all (rev-vdW-DF2 was 4.0 decades off, too high in 8, and misses). About half of those references are our estimates from the dose that saturates a face, whereas the calculation is for its best site. The 12 chances that H₂ or CH₄ reacts at a collision with a metal were 1.6 decades off, too high in 12, which passes (rev-vdW-DF2 was 1.0 decades off, too high in 10, and passes). The 43 full layers' densities were 27% off, which misses. On metals the outcome was right for 42 of 43 molecules that react on heating, and 18 of 27 that leave whole, which misses. Another 5 of its slowest cases hadn't ended. No rate was checked for a precursor of Mo, Ru or Hf, on a native oxide, or for any precursor on a layer.", "The layer is one packing in a small periodic cell, on an ideal slab, and a missing molecule repeats in every cell. A real layer has a range of gaps, and boundaries and dirt, and can spread aside to make room. A co-reactant can also change it, as by hydrolysing a silane's remaining ligands. So these numbers don't say whether a real film grows. No barrier in a layer has been checked against a measurement.", "Forty cases on layers were searched again, from another seed and with twice the effort. In r²SCAN+rVV10, 76 bound states moved by 0.06 eV on average (5% of the binding), and three were lower by 0.2 to 0.9 eV. 126 reactions' tops moved by 0.15 eV (13% of their mean distance from the gas's level): 12 were lower by 0.2 to 1.3 eV, and 14 higher by 0.2 to 1.0. So the fastest rate at 250 °C moved over a hundredfold on 17 of 75 faces. Both searches share their potentials and their rules for sites, and can miss the same path.", "Outside the rates, energies are electronic ones, extrapolated to no smearing, with no zero-point, thermal or entropy terms and no spin–orbit coupling. They hold for this slab and coverage, and the slab's size wasn't varied for this case.", "These are calculated steps on ideal slabs, and no forecast of whether or where a film grows, even where the methods agree. A rule that we built on such steps called 22 of 50 published cases of selective deposition rightly (44%), where always saying “no selectivity” gets 25."], "on_the_full_layer": {"the_layer_alone": {"room_above_the_roomiest_site_Å": 3.1, "work_function_eV": 3.01, "dipole_e_Å": 1.87}, "binding": {"value": {"quantity": "adsorption energy of the whole precursor, which is negative where it binds", "eV": {"r²SCAN+rVV10": -5.31, "optB88-vdW": -4.58, "rev-vdW-DF2": -4.54}, "agreement": "The slab's 3 methods with dispersion agree on the sign, and span 0.77 eV, or 15% of r²SCAN+rVV10's value."}, "held_by": "bonding of its O to the face's Ru, bonding of its Ru to the face's Ru and hydrogen bonding of its O to an inhibitor's H", "shortest_distances_Å": {"its Ru to the face's Ru": 2.6, "its O to the face's Ru": 1.92}, "height_of_its_Ru_above_the_undisturbed_layer's_highest_heavy_atom_Å": -2.0, "bader_charge_of_the_bound_molecule_e": -2.02}, "reactions": [{"sort": "scission of its Ru–O bond", "equation": "RuO₄ → RuO₃* + O*"}], "not_searched": ["No further reaction was searched, since in the learned potential the precursor reacts freely with the face itself."], "note_on_the_rates": "The bound precursor hardly leaves at these temperatures, so its metal is taken up however slowly it then reacts.", "rates": {"celsius": [150, 250, 350], "gas_pressure_Pa": 10, "log10_collisions_with_a_site_per_second": [4.3, 4.3, 4.2], "the_whole_molecule": {"vibrations": "estimated", "entropy_of_adsorption_J_per_mol_K_at_250_C_and_1_bar": -185, "desorption": {"log10_prefactor_per_second_at_250_C": 17.7, "arrhenius_activation_energy_eV_at_250_C": {"r²SCAN+rVV10": 5.29, "rev-vdW-DF2": 4.52, "optB88-vdW": 4.57}, "log10_rate_constant_per_second": {"r²SCAN+rVV10": [-45.3, -33.3, -25.1], "rev-vdW-DF2": [-36.2, -25.8, -18.9], "optB88-vdW": [-36.7, -26.3, -19.2], "spread": [9.1, 7.5, 6.2]}}, "log10_share_of_sites_taken_if_it_did_not_react": {"r²SCAN+rVV10": [0.0, 0.0, 0.0], "rev-vdW-DF2": [0.0, 0.0, 0.0], "optB88-vdW": [0.0, 0.0, 0.0], "spread": [0.0, 0.0, 0.0]}}, "reactions": [{"equation": "RuO₄ → RuO₃* + O*"}]}}, "on_the_layer_with_one_molecule_missing": {"the_layer_alone": {"room_above_the_roomiest_site_Å": 3.9, "work_function_eV": 3.27, "dipole_e_Å": 1.65}, "binding": {"origin": "It was proposed on the full layer, and DFT began from that layer's structures less the missing molecule, since the search here had found nothing as low.", "value": {"quantity": "adsorption energy of the whole precursor, which is negative where it binds", "eV": {"r²SCAN+rVV10": -5.04, "optB88-vdW": -4.36, "rev-vdW-DF2": -4.31}, "agreement": "The slab's 3 methods with dispersion agree on the sign, and span 0.73 eV, or 14% of r²SCAN+rVV10's value."}, "held_by": "bonding of its O to the face's Ru, bonding of its Ru to the face's Ru and hydrogen bonding of its O to an inhibitor's H", "shortest_distances_Å": {"its O to the face's Ru": 1.92}, "height_of_its_Ru_above_the_undisturbed_layer's_highest_heavy_atom_Å": -2.0, "bader_charge_of_the_bound_molecule_e": -1.91, "notes_on_the_results": {"doubts": ["The precursor binds less strongly here than on the full layer. That layer's pose was tried here too, less the missing molecule, and did worse than there."]}}, "reactions": [{"sort": "scission of its Ru–O bond", "equation": "RuO₄ → RuO₃* + O*", "outcome": "Its products didn't keep their bonds as DFT relaxed them."}, {"sort": "the reaction of a pose as DFT relaxed it", "equation": "RuO₄ → its products* (Ru–O parted)", "outcome": "A pose that the learned potential had reached from the gas, with springs keeping the precursor whole, reacted as DFT relaxed it. No barrier before that pose was searched for.", "values": [{"quantity": "reaction energy with all the products on the surface, from the layer and the gas apart", "eV": {"r²SCAN+rVV10": -6.07, "optB88-vdW": -5.47, "rev-vdW-DF2": -5.35}, "agreement": "The slab's 3 methods with dispersion agree on the sign, and span 0.72 eV, or 12% of r²SCAN+rVV10's value."}], "states": [{"state": "the products on the surface", "energy_eV": -6.07, "height_of_its_Ru_above_the_undisturbed_layer's_highest_heavy_atom_Å": -2.0, "bonded_neighbours_Å": {"Ru146": "O148 1.69, O149 1.81, O150 1.84, Ru89 2.55, Ru94 2.82, Ru90 2.96"}, "bader_charges_e": {"Ru146": 1.47}, "work_function_eV": 3.73, "dipole_e_Å": 1.23}], "positions_Å": {"the products on the surface": "Ru84 2.78 3.07 12.34; Ru85 -0.06 3.06 12.32; Ru89 1.41 5.47 12.40; Ru90 -1.39 5.46 12.37; Ru94 0.02 7.85 12.35; Ru146 0.38 6.21 14.62; O147 1.36 3.77 13.50; O148 1.52 5.67 15.74; O149 0.12 7.98 14.33; O150 -1.28 5.44 14.37"}}], "not_searched": ["No further reaction was searched, since in the learned potential the precursor reacts freely with the face itself."], "note_on_the_rates": "The bound precursor hardly leaves at these temperatures, so its metal is taken up however slowly it then reacts.", "rates": {"celsius": [150, 250, 350], "gas_pressure_Pa": 10, "log10_collisions_with_a_site_per_second": [4.3, 4.3, 4.2], "the_whole_molecule": {"vibrations": "estimated", "entropy_of_adsorption_J_per_mol_K_at_250_C_and_1_bar": -185, "desorption": {"log10_prefactor_per_second_at_250_C": 17.7, "arrhenius_activation_energy_eV_at_250_C": {"r²SCAN+rVV10": 5.03, "rev-vdW-DF2": 4.3, "optB88-vdW": 4.34}, "log10_rate_constant_per_second": {"r²SCAN+rVV10": [-42.2, -30.7, -23.0], "rev-vdW-DF2": [-33.5, -23.7, -17.0], "optB88-vdW": [-34.0, -24.1, -17.4], "spread": [8.7, 7.0, 6.0]}}, "log10_share_of_sites_taken_if_it_did_not_react": {"r²SCAN+rVV10": [0.0, 0.0, 0.0], "rev-vdW-DF2": [0.0, 0.0, 0.0], "optB88-vdW": [0.0, 0.0, 0.0], "spread": [0.0, 0.0, 0.0]}}, "reactions": [{"equation": "RuO₄ → its products* (Ru–O parted)", "note": "No barrier was found on the path to its product, so its rate is an upper limit.", "vibrations": "estimated", "log10_chance_that_a_colliding_molecule_reacts_before_it_leaves": {"r²SCAN+rVV10": [0.0, 0.0, 0.0], "rev-vdW-DF2": [0.0, 0.0, 0.0], "optB88-vdW": [0.0, 0.0, 0.0], "spread": [0.0, 0.0, 0.0]}, "log10_rate_per_site_per_second": {"r²SCAN+rVV10": [4.3, 4.3, 4.2], "rev-vdW-DF2": [4.3, 4.3, 4.2], "optB88-vdW": [4.3, 4.3, 4.2], "spread": [0.0, 0.0, 0.0]}}]}}, "run_times": ["annealing of the layer with the learned potential PET-MAD and D3(BJ), 2 runs (145 to 160 atoms): 325 to 338 s each on 16 vCPUs (AMD EPYC).", "search for the precursor's poses on the layer with the learned potential PET-MAD and D3(BJ), 2 runs (150 to 165 atoms): 494 to 654 s each on 16 vCPUs (AMD EPYC, Intel Xeon).", "search for the precursor's reaction in the layer with the learned potential PET-MAD and D3(BJ), 2 runs (150 to 165 atoms): 1,740 to 2,191 s each on 16 vCPUs (AMD EPYC, Intel Xeon).", "r²SCAN+rVV10 relaxation of a molecule in the DFT code, with the learned potential PET-MAD choosing the steps (5 atoms): 27 s on 8 vCPUs (AMD EPYC).", "r²SCAN+rVV10 single point of a molecule in the DFT code, with a search for lower electronic states (5 atoms): 35 s on 8 vCPUs (AMD EPYC).", "r²SCAN+rVV10 relaxation, with the learned potential PET-MAD choosing the steps, 13 runs (145 to 165 atoms): 77 to 1,539 s each on 16 vCPUs (AMD EPYC, Intel Xeon).", "anneals by molecular dynamics, and relaxations with a learned potential, and not DFT, 5 runs (150 to 165 atoms): 65 to 210 s each on one shared H100.", "r²SCAN+rVV10 single point, with a search for lower electronic states, 10 runs (145 to 165 atoms): 1,426 to 8,364 s each on 16 vCPUs (AMD EPYC, Intel Xeon).", "r²SCAN+rVV10 search for a saddle in the DFT code, with the learned potential PET-MAD choosing the steps, 3 runs (150 to 165 atoms): 1,429 to 3,176 s each on 16 vCPUs (AMD EPYC, Intel Xeon).", "r²SCAN+rVV10 search for a saddle in the DFT code, with the learned potential PET-MAD choosing the steps (165 atoms): 8,006 s on 32 vCPUs (Intel Xeon).", "r²SCAN+rVV10 single point, with a search for lower electronic states, 2 runs (165 atoms): 472 to 599 s each on 32 vCPUs (AMD EPYC).", "r²SCAN+rVV10 relaxation, with the learned potential PET-MAD choosing the steps (165 atoms): 752 s on 32 vCPUs (Intel Xeon).", "rev-vdW-DF2 single point, with a search for lower electronic states, 7 runs (145 to 165 atoms): 767 to 2,792 s each on 16 vCPUs (AMD EPYC, Intel Xeon).", "optB88-vdW single point, with a search for lower electronic states, 7 runs (145 to 165 atoms): 716 to 4,239 s each on 16 vCPUs (AMD EPYC, Intel Xeon).", "rev-vdW-DF2 single point of a molecule in the DFT code, with a search for lower electronic states (5 atoms): 14 s on 8 vCPUs (AMD EPYC).", "optB88-vdW single point of a molecule in the DFT code, with a search for lower electronic states (5 atoms): 13 s on 8 vCPUs (AMD EPYC).", "rev-vdW-DF2 single point, with a search for lower electronic states, 3 runs (150 to 165 atoms): 304 to 564 s each on 32 vCPUs (Intel Xeon).", "optB88-vdW single point, with a search for lower electronic states, 3 runs (150 to 165 atoms): 303 to 973 s each on 32 vCPUs (AMD EPYC, Intel Xeon)."]}